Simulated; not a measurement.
{"material": "amorphous SiO₂/largely crystalline HfO₂ with an oxide layer of Ho, at 10.9×10¹⁴ cations/cm²", "family": "thinner and thicker dipole layers between amorphous silica and largely crystalline hafnia", "design": {"dopant": "Ho", "codopant": null, "share": 50, "cations": 12}, "added_cations_1e14_per_cm2": {"Ho": 10.88}, "method": "Learned potentials made this structure. NEP89 quenched the two films, and PET-MAD relaxed them, and then, with every mass set to 25 u, melted the middle of the stack at 5000 K, held it at 3200 K for 4.5 ps, cooled it to 1400 K in 9 ps and then to 100 K, and relaxed it. r²SCAN in our DFT code at 500 eV (PAW, Γ point, dipole correction) then relaxed it for up to 12 steps, towards 0.12 eV/Å. Atoms tagged 0 stayed where the potentials put them, and those tagged 2 moved as one body. The undoped stacks' and crystalline oxides' values were calculated beforehand in our DFT code, with the same PAW files. A threshold shift is the vacuum step of a blank, which is the same stack with a layer of HfO₂, less this stack's. The learned potential is poor for open 4f shells, so it melted Y in place of Ho, and only the DFT relaxation tells the two apart. There Ho is trivalent, with its 4f electrons held in the core, so their levels are left out of the gap. The blank's layer has as many cations as this one. What HSE06 adds to the blank is taken from a blank with eight. No cell was tested for whether bonds still join the silica to the hafnia.", "check_against_measurements": "At this dose the method failed its check. With La, Al and Y, mean shifts from the blank were 0.37 V off, where predicting no shift gives 0.29, though the three came out in the measured order. From the stack with no layer, which wasn't the check's zero, they were 0.20 V off. The measured values were interpolated or scaled from other doses, and the other elements and quantities are unchecked at this one. No measured shift was compared for Ho.", "limits": "There is no silicon channel, gate metal or fixed charge, and the layer was put at the interface by hand. The potentials have no explicit long-range electrostatics. PET-MAD's energies favour large dipoles more than r²SCAN's do, so it probably exaggerates differences between layers. The slab's free faces can set its gap. The melt's height is fixed by an assumed volume for each oxide, which the added thickness mostly repeats.", "note": "This is one small glass. Its step scatters from glass to glass by 0.6 to 1.2 V, depending on the layer, so only the mean of many is a prediction. A state's shares are as our DFT code divides it among the atoms, and another division would give other shares.", "caution": "Some of these results are doubtful; see the notes after them.", "zero_of_the_shifts": "The blank only adds HfO₂ to HfO₂, which should shift nothing, yet its vacuum step lies 0.41 ± 0.05 V from that of the stack with no layer, for an unknown cause. So the zero of these shifts is unsure by about that much, and those from the blank were mostly more negative than the measured ones.", "threshold_shift_of_all_cells_V": {"mean": -0.715, "standard_error": 0.075, "cells": 128, "mean_from_the_stack_with_no_layer": -0.305}, "r2SCAN": {"vacuum_step_hafnia_less_silica_eV": -0.759, "slab_gap_eV": 4.303, "highest_filled_state_shares": {"O": 0.96, "Si": 0.0, "Hf": 0.02, "Ho": 0.02}, "lowest_empty_state_shares": {"O": 0.57, "Si": 0.04, "Hf": 0.13, "Ho": 0.26}, "threshold_shift_V": -0.598, "largest_force_left_eV_per_angstrom": 0.93, "dopants": {"Ho": {"effective_coordination_number": 5.33, "oxygen_bond_angstrom": 2.262, "share_of_its_oxygens_on_Si": 0.33, "share_of_its_oxygens_on_Hf": 0.59}}, "Si_O_Si_bridges": 42, "oxygens_on_one_Si": 12, "O_O_bonds": 0}, "structure_from_the_learned_potentials": {"cell_angstrom": [10.5, 10.5, 30.0], "elements": "O Si O Si O O O Si Si Si Si O O O O O O O Si O O O O O O O O Si Si O O O Si Si Si Si O O O O O Si O Si Si O O Si O O O Si Si Si O O Si O O O O O O O O O O Si Si O O Si O O O O Hf O Hf O Hf O O O O O O O Hf O O O O Hf O Hf Hf Hf Hf Hf O O O O O O O O Hf Hf O O O O O O O O Hf Hf O O Hf O Hf O O Hf O Hf O Hf O O Hf O Hf O Hf Hf O Hf O O O O O O Ho O O Ho O O Ho O O O O O Ho Ho Ho O Ho O Ho Ho O O Ho O Ho Ho", "tags": "111000110111011110001100110111010010110011110001111000000001000001000001122112111111121221121221221122221211112111222112122222222112112122121122111111111111111111111111111111", "positions_angstrom": [[9.236, 6.948, 12.4], [2.86, 1.705, 12.294], [6.833, 2.339, 10.051], [8.991, 2.382, 6.215], [5.299, 9.043, 7.114], [9.316, 6.219, 5.129], [5.437, 9.049, 13.591], [9.675, 1.659, 10.935], [4.609, 7.704, 7.697], [0.424, 4.613, 10.311], [6.92, 2.167, 11.704], [1.856, 9.883, 9.787], [9.418, 9.768, 7.476], [10.454, 3.088, 10.769], [6.944, 5.651, 9.565], [5.443, 6.321, 11.565], [4.282, 5.09, 9.517], [3.86, 3.095, 8.002], [1.38, 1.75, 6.574], [6.755, 5.609, 5.121], [1.59, 1.514, 13.363], [4.903, 7.568, 9.292], [10.026, 8.776, 5.128], [5.055, 3.831, 5.862], [3.639, 2.97, 12.874], [8.988, 1.08, 9.579], [8.08, 2.36, 7.569], [5.429, 6.146, 9.962], [0.321, 6.888, 12.501], [0.085, 0.367, 11.388], [10.437, 7.407, 7.326], [6.41, 3.441, 12.489], [5.292, 5.45, 5.795], [2.692, 6.386, 6.146], [2.574, 0.754, 9.283], [8.342, 5.941, 8.755], [7.909, 0.833, 19.055], [9.66, 5.337, 9.528], [0.071, 2.704, 6.487], [8.96, 0.892, 5.51], [1.788, 4.341, 9.46], [5.244, 0.1, 13.232], [0.833, 5.618, 11.544], [0.628, 9.474, 10.738], [9.948, 10.167, 5.978], [8.339, 5.241, 7.314], [8.464, 3.611, 5.296], [7.588, 1.515, 8.861], [4.857, 2.467, 16.776], [1.002, 8.432, 11.952], [6.143, 0.755, 12.036], [4.161, 2.634, 6.48], [5.199, 0.071, 7.629], [8.218, 5.172, 5.695], [0.951, 0.298, 5.976], [2.693, 2.35, 5.808], [10.4, 7.28, 5.696], [2.547, 5.174, 7.239], [3.906, 0.121, 8.607], [10.118, 8.656, 9.807], [8.208, 7.57, 8.595], [5.4, 6.366, 7.162], [3.919, 6.022, 5.112], [6.625, 0.3, 8.336], [1.715, 1.569, 8.137], [2.723, 1.659, 10.651], [4.995, 1.237, 6.503], [9.597, 8.398, 8.326], [3.162, 4.442, 8.567], [3.12, 7.67, 7.04], [1.366, 6.71, 5.294], [8.796, 9.917, 14.805], [1.439, 2.636, 16.36], [1.799, 9.734, 24.884], [1.8, 6.236, 24.888], [2.943, 10.472, 15.546], [4.17, 4.447, 20.792], [1.797, 2.734, 24.885], [9.744, 8.253, 17.497], [0.142, 6.196, 21.214], [6.413, 1.307, 16.261], [2.878, 6.051, 20.662], [2.978, 2.903, 20.214], [2.672, 8.092, 19.117], [0.112, 0.901, 19.229], [4.204, 4.486, 22.875], [8.069, 6.313, 20.91], [9.454, 4.492, 22.874], [2.95, 7.985, 24.46], [5.412, 8.04, 19.211], [0.086, 9.719, 21.226], [9.457, 7.984, 22.875], [3.554, 4.644, 15.117], [2.946, 0.985, 24.457], [6.725, 0.987, 23.071], [1.39, 6.23, 19.366], [0.364, 9.734, 23.355], [5.615, 6.236, 23.359], [4.019, 8.018, 20.734], [9.173, 7.992, 20.85], [9.45, 0.991, 22.872], [1.479, 4.486, 23.07], [9.49, 9.738, 24.823], [9.488, 2.739, 24.824], [8.046, 9.707, 20.999], [9.492, 6.236, 24.83], [0.093, 7.89, 19.381], [2.312, 5.47, 17.694], [1.333, 9.734, 19.567], [9.392, 4.443, 20.715], [6.729, 4.488, 23.069], [5.264, 4.74, 19.081], [0.087, 2.731, 21.235], [8.063, 8.124, 18.9], [4.2, 0.986, 22.874], [7.051, 6.236, 24.888], [4.241, 9.737, 24.832], [2.84, 9.769, 21.021], [6.656, 9.805, 19.498], [8.196, 0.987, 24.456], [6.389, 6.34, 14.224], [4.241, 6.234, 24.828], [8.2, 7.985, 24.459], [1.484, 7.986, 23.069], [2.946, 4.484, 24.459], [7.048, 2.738, 24.886], [6.731, 7.985, 23.07], [5.611, 2.737, 23.358], [7.05, 9.735, 24.885], [9.234, 1.056, 20.715], [7.477, 2.867, 17.019], [5.612, 9.735, 23.36], [5.39, 6.28, 21.178], [9.902, 4.132, 15.267], [0.361, 2.736, 23.356], [8.138, 2.796, 20.804], [8.198, 4.487, 24.458], [1.475, 0.985, 23.068], [3.951, 1.02, 20.654], [0.363, 6.237, 23.359], [5.324, 2.759, 21.219], [6.704, 6.331, 19.388], [4.206, 7.992, 22.878], [4.238, 2.736, 24.827], [8.531, 1.904, 12.062], [8.04, 9.228, 13.606], [6.645, 6.237, 17.193], [8.472, 8.917, 16.085], [7.164, 7.537, 12.609], [8.057, 4.736, 18.992], [3.642, 0.259, 12.697], [8.374, 4.821, 16.792], [0.304, 4.483, 19.198], [4.212, 7.566, 16.364], [3.373, 2.26, 15.254], [5.352, 0.895, 19.28], [10.126, 6.429, 16.931], [8.286, 0.93, 15.228], [0.91, 9.291, 17.458], [10.394, 10.186, 14.637], [10.353, 2.05, 14.93], [6.703, 2.762, 19.194], [4.987, 4.829, 13.212], [5.898, 9.989, 17.021], [1.86, 9.641, 13.98], [5.397, 1.126, 14.505], [4.396, 5.448, 16.984], [1.2, 5.33, 15.665], [2.731, 0.592, 18.863], [5.362, 9.698, 21.187], [6.215, 8.019, 15.717], [1.061, 6.86, 13.956], [1.418, 2.545, 18.69], [3.57, 9.432, 17.324]]}, "structure_after_r2SCAN": {"cell_angstrom": [10.5, 10.5, 30.0], "elements": "O Si O Si O O O Si Si Si Si O O O O O O O Si O O O O O O O O Si Si O O O Si Si Si Si O O O O O Si O Si Si O O Si O O O Si Si Si O O Si O O O O O O O O O O Si Si O O Si O O O O Hf O Hf O Hf O O O O O O O Hf O O O O Hf O Hf Hf Hf Hf Hf O O O O O O O O Hf Hf O O O O O O O O Hf Hf O O Hf O Hf O O Hf O Hf O Hf O O Hf O Hf O Hf Hf O Hf O O O O O O Ho O O Ho O O Ho O O O O O Ho Ho Ho O Ho O Ho Ho O O Ho O Ho Ho", "tags": "111000110111011110001100110111010010110011110001111000000001000001000001122112111111121221121221221122221211112111222112122222222112112122121122111111111111111111111111111111", "positions_angstrom": [[9.262, 6.745, 12.332], [2.906, 1.659, 12.171], [6.938, 2.408, 10.028], [8.991, 2.382, 6.215], [5.299, 9.043, 7.114], [9.316, 6.219, 5.129], [5.625, 8.973, 13.186], [9.717, 1.594, 10.858], [4.609, 7.704, 7.697], [0.416, 4.556, 10.248], [7.012, 2.15, 11.669], [1.893, 9.819, 9.768], [9.418, 9.768, 7.476], [10.418, 3.056, 10.662], [6.945, 5.669, 9.572], [5.426, 6.292, 11.522], [4.272, 5.077, 9.526], [3.86, 3.095, 8.002], [1.38, 1.75, 6.574], [6.755, 5.609, 5.121], [1.6, 1.873, 13.142], [4.898, 7.568, 9.285], [10.026, 8.776, 5.128], [5.055, 3.831, 5.862], [3.889, 2.82, 12.712], [8.996, 1.008, 9.533], [8.08, 2.36, 7.569], [5.411, 6.143, 9.927], [0.344, 6.816, 12.376], [0.183, 0.37, 11.294], [10.437, 7.407, 7.326], [6.628, 3.433, 12.521], [5.292, 5.45, 5.795], [2.692, 6.386, 6.146], [2.556, 0.71, 9.26], [8.342, 5.941, 8.755], [7.283, 0.862, 18.056], [9.66, 5.342, 9.513], [0.071, 2.704, 6.487], [8.96, 0.892, 5.51], [1.778, 4.289, 9.41], [5.194, 0.034, 12.953], [0.903, 5.562, 11.451], [0.679, 9.427, 10.747], [9.948, 10.167, 5.978], [8.339, 5.241, 7.314], [8.464, 3.611, 5.296], [7.607, 1.5, 8.852], [4.93, 2.224, 16.53], [0.993, 8.33, 11.934], [6.1, 0.812, 11.847], [4.161, 2.634, 6.48], [5.199, 0.071, 7.629], [8.218, 5.172, 5.695], [0.951, 0.298, 5.976], [2.693, 2.35, 5.808], [10.4, 7.28, 5.696], [2.547, 5.174, 7.239], [3.906, 0.121, 8.607], [10.16, 8.621, 9.795], [8.208, 7.57, 8.595], [5.4, 6.366, 7.162], [3.919, 6.022, 5.112], [6.625, 0.3, 8.336], [1.715, 1.569, 8.137], [2.74, 1.685, 10.543], [4.995, 1.237, 6.503], [9.597, 8.398, 8.326], [3.162, 4.442, 8.567], [3.12, 7.67, 7.04], [1.366, 6.71, 5.294], [8.737, 9.848, 13.899], [1.199, 2.789, 15.886], [1.431, 9.695, 24.123], [1.432, 6.198, 24.127], [2.743, 10.602, 15.365], [3.737, 4.426, 20.055], [1.429, 2.695, 24.123], [9.303, 8.027, 16.662], [-0.251, 6.238, 20.476], [6.58, 1.163, 15.897], [2.494, 6.07, 20.003], [2.517, 2.901, 19.562], [2.275, 8.107, 18.408], [-0.429, 0.75, 18.377], [3.836, 4.448, 22.113], [7.726, 6.293, 20.206], [9.085, 4.453, 22.112], [2.581, 7.946, 23.698], [4.938, 7.996, 18.465], [-0.244, 9.659, 20.482], [9.089, 7.945, 22.114], [3.521, 4.602, 14.815], [2.578, 0.946, 23.696], [6.356, 0.948, 22.31], [0.969, 6.256, 18.742], [-0.005, 9.696, 22.594], [5.246, 6.197, 22.598], [3.631, 7.981, 20.042], [8.817, 7.985, 20.084], [9.082, 0.952, 22.111], [1.111, 4.448, 22.309], [9.122, 9.7, 24.062], [9.12, 2.7, 24.063], [7.741, 9.759, 20.166], [9.124, 6.197, 24.069], [-0.314, 7.921, 18.565], [1.903, 5.451, 17.168], [0.944, 9.688, 18.831], [8.889, 4.449, 19.926], [6.36, 4.449, 22.307], [4.786, 4.762, 18.353], [-0.315, 2.627, 20.389], [7.649, 8.042, 18.176], [3.832, 0.947, 22.113], [6.683, 6.197, 24.126], [3.873, 9.698, 24.071], [2.449, 9.741, 20.296], [6.268, 9.728, 18.758], [7.827, 0.948, 23.695], [6.552, 6.141, 14.0], [3.873, 6.195, 24.066], [7.832, 7.946, 23.697], [1.116, 7.947, 22.307], [2.578, 4.445, 23.697], [6.679, 2.699, 24.124], [6.363, 7.946, 22.309], [5.242, 2.698, 22.597], [6.682, 9.696, 24.124], [8.79, 1.057, 19.921], [7.419, 2.913, 16.236], [5.244, 9.696, 22.598], [5.027, 6.246, 20.451], [9.591, 3.996, 14.539], [-0.007, 2.698, 22.594], [7.707, 2.738, 19.945], [7.83, 4.448, 23.697], [1.107, 0.947, 22.306], [3.48, 1.032, 19.974], [-0.005, 6.198, 22.597], [4.928, 2.721, 20.407], [6.333, 6.289, 18.683], [3.838, 7.953, 22.116], [3.869, 2.697, 24.066], [8.617, 1.827, 12.034], [8.234, 9.333, 12.508], [6.144, 6.288, 16.603], [8.242, 8.647, 14.989], [7.282, 7.434, 12.324], [7.55, 4.716, 18.256], [3.598, 0.169, 12.529], [7.868, 4.882, 15.645], [-0.144, 4.517, 18.529], [3.719, 7.89, 15.641], [3.334, 2.199, 15.042], [4.726, 0.58, 18.551], [9.631, 6.205, 16.23], [8.185, 0.734, 14.621], [0.534, 8.887, 16.349], [10.325, 10.142, 13.947], [10.243, 1.961, 14.329], [6.186, 2.871, 18.305], [5.011, 4.679, 13.008], [5.9, 9.738, 16.556], [1.672, 9.027, 14.426], [5.339, 0.891, 14.338], [3.916, 5.837, 16.484], [0.859, 4.94, 15.274], [2.185, 0.66, 18.238], [5.032, 9.57, 20.503], [5.889, 8.037, 15.215], [1.023, 6.703, 13.86], [0.881, 2.533, 18.148], [3.63, 9.72, 17.012]]}, "notes_on_the_results": {"known_limit": "Where our DFT code holds a lanthanide's 4f shell in the core, it uses pslibrary's PAW files with an added f projector. That projector was set by agreement with VASP, so a repeat in VASP isn't wholly independent. "}, "run_times": ["melt and quench of 2 cells with the learned potential PET-MAD, 64 runs (174 atoms): 2,765 to 5,926 s each on 4 vCPUs (AMD EPYC, Intel Xeon).", "r²SCAN relaxation in our DFT code, 128 runs (174 atoms): 174 to 1,104 s each on 16 vCPUs (AMD EPYC, Intel Xeon).", "HSE06 single point in our DFT code, 4 runs (174 atoms): 585 to 1,023 s each on 16 vCPUs (AMD EPYC, Intel Xeon)."]}